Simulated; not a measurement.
{"formula": "ScMg14Zn", "space_group": "P4/mmm", "property": "Bader charges", "method": {"name": "r²SCAN, with Bader's analysis of the density", "program": "our DFT code", "known_error": "In our tests on over 100 crystals, our DFT code's and VASP's mean charges of an element differed by 0.01 e in the median, and by about 0.3 e at most, in perchlorates, where our DFT code's match a calculation with all the electrons."}, "notes": ["Sites are numbered by element in the order of the structure's list, and are given only where an element's atoms differ by 0.05 e or more.", "A Bader charge is not an oxidation state: in a salt it's usually smaller, and in an alloy it also counts how the atoms share the space.", "Our own script averages the atoms' charges, and gives any maximum of the density on a bond between two like atoms of a non-metal or metalloid to those atoms.", "Electrons between the atoms, as in an electride, count as an atom's unless the density has a maximum there."], "caution": "The crystal's structure or ground state is in some doubt; see the notes after the results.", "values": {"mean_charges_e": {"Sc": 0.82, "Mg": 0.1, "Zn": -2.15}, "charges_of_unlike_sites_e": {"Mg1": 0.09, "Mg2": -0.64, "Mg3": -0.33, "Mg4": 0.51, "Mg5": 0.19}, "mean_basin_volumes_Å3": {"Sc": 18.9, "Mg": 21.0, "Zn": 37.9}}, "structure": {"cell": {"a": 7.136, "c": 6.898}, "sites": [["Sc", "1a", 0, 0, 0], ["Mg", "1b", 0, 0, 0.5], ["Mg", "1d", 0.5, 0.5, 0.5], ["Mg", "2e", 0, 0.5, 0.5], ["Mg", "2f", 0, 0.5, 0], ["Mg", "8r", 0.2592, 0.2592, 0.2409], ["Zn", "1c", 0.5, 0.5, 0]], "relaxed_in": "r²SCAN", "starting_structure": "a calculated one from the Alexandria database"}, "ground_state": {"method": "r²SCAN", "program": "our DFT code", "energy_above_hull_meV_per_atom": 62, "magnetic_order": "none"}, "notes_on_the_results": {"notes": ["The remaining notes are on the crystal's structure and ground state.", "The crystal's relaxation moved far from the starting structure."]}, "run_times": {"this_property": ["Our DFT code, r²SCAN single point with Bader charges (16 atoms, 600 k-points): 19 s on 16 vCPUs (AMD EPYC)."]}}